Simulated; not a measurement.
{"material": "amorphous Si₄₆Te₅₄", "family": "selector and phase-change alloys", "design": {"base": "Te", "second": "Si", "second_percent": 46, "third": null, "third_percent": 0, "fourth": null, "fourth_percent": 0}, "nominal_atomic_percent": {"Si": 46.0, "Te": 54.0}, "method": "A learned potential (a NEP) cooled 6 melts of about 100 atoms (starting temperature 1200 K) at 0.7 K/ps, under 0.3 GPa, and another, PET-MAD, annealed them. r²SCAN+rVV10 then relaxed each glass's atoms and volume at 0 K. The melts were cooled under a load, which was chosen to bring six trial glasses near their measured densities. So fast a quench leaves more disorder than a real glass has, and the composition may really crystallise or unmix. VASP then calculated the cells in r²SCAN+rVV10 at one k-point, without spin. A learned potential proposes how the ions follow a strain or a field, and directions in which it slides are pinned. That can leave one cell's modulus a fifth too high. The moduli are Voigt's averages, an upper bound. Neighbours are counted within 0.4 Å of the sum of their covalent radii but not across four-membered rings, and their means are over the atoms. The mean bond length averages each kind of bond's median. The formation energy is from the elements' crystals and molecules, with no correction. The electrons' responses are plain r²SCAN's. The spectrum is of independent electrons on a finer mesh, with the empty bands raised by HSE06's shift. Tauc's line is fitted where α is 100,000 to 400,000 per cm. The index is at 1550 nm, from that spectrum alone. The index leaves out the defects' absorption, below the Tauc gap or under 0.25 eV in r²SCAN. A nearly gapless cell's index can be a fifth from the others'.", "check_against_measurements": {"summary": "Against measurements on chalcogenide films and glasses, this method's mean error, and its root-mean-square error in a change, were: density 3% low and 4% (32 cases, and 1 with no value); Young's modulus 14% low and 20% (32 cases); index 7% high and 11% (18 cases); dielectric constant κ 4% high and 24% (8 cases, and 2 with no value); Tauc gap 22% low and 29% (27 cases). Over amorphous materials of all sorts, they were 1% high and 2% for 50 bond lengths, and 1% high and 13% for 53 coordination numbers. Between like materials the Tauc gap did no better than predicting no change. There were too few cases to judge dielectric constant κ. No formation energy or thermal conductivity was compared.", "properties": {"density": {"bar": "met", "least_change_taken_as_resolved": "10%"}, "Young's modulus": {"bar": "missed, with an error in a change of 20%, against a bar of 13% and 44% for predicting no change", "least_change_taken_as_resolved": "22%"}, "refractive index": {"bar": "missed, with an error in a change of 11%, against a bar of 3.5% and 22% for predicting no change", "least_change_taken_as_resolved": "13%"}, "mean bond length": {"bar": "missed, with an error in a change of 2.7% among films, against a bar of 2% and 22% for predicting no change", "least_change_taken_as_resolved": "4%"}, "mean coordination number": {"bar": "missed, with an error in a change of 13% (15% among films), against a bar of 10% and 69% for predicting no change", "least_change_taken_as_resolved": "17%"}}, "failed": {"Tauc gap, between like materials": "an error in a change of 29%, against a bar of 9% and 24% for predicting no change"}}, "remarks": ["Tauc's line is fitted to the cells' mean r²SCAN spectrum of independent electrons, raised by that much, where α is 100,000 to 400,000 cm⁻¹."], "density_g_per_cm3": {"mean": 4.184, "standard_error": 0.044, "cells": 6}, "youngs_modulus_gpa": {"mean": 26.403, "standard_error": 1.702, "cells": 6}, "refractive_index": {"mean": 3.135, "standard_error": 0.028, "cells": 4}, "static_dielectric_constant": {"mean": 11.616, "standard_error": 0.398, "cells": 4}, "tauc_gap_ev": {"mean": 1.171, "standard_error": 0.087, "cells": 4}, "mean_coordination": {"mean": 2.92, "standard_error": 0.005, "cells": 6}, "mean_bond_length_angstrom": {"mean": 2.495, "standard_error": 0.001, "cells": 6}, "formation_energy_ev_per_atom": {"mean": 0.05, "standard_error": 0.003, "cells": 6}, "neighbours": {"Si": {"Si": {"number": 1.754, "median_distance_angstrom": 2.362}, "Te": {"number": 2.228, "median_distance_angstrom": 2.538}}, "Te": {"Si": {"number": 1.898, "median_distance_angstrom": 2.538}, "Te": {"number": 0.117, "median_distance_angstrom": 2.778}}}, "spectrum": {"note": "Near and below the gap it includes the defect states that so fast a quench leaves.", "photon_energy_ev": [0.2, 0.7, 1.2, 1.7, 2.2, 2.7, 3.2, 3.7, 4.2], "epsilon_2": [0.0, 0.37, 0.681, 2.814, 5.022, 7.599, 9.235, 10.405, 11.508]}, "notes_on_the_results": {"remarks": ["HSE06's highest filled and lowest empty levels at Γ, which may be a defect's, lie 1.49, 0.78, 1.18, 0.72 eV apart in the cells. It puts the six levels on each side of the gap 0.39 eV further apart, on average, than r²SCAN does.", "The cells' own indices are 3.065, 3.116, 3.168, 3.188, and those cells' mean density is 4.242 g/cm³."]}, "run_times": ["melt and quench on a learned NEP in LAMMPS, and an anneal on PET-MAD-S 1.6, 6 runs (100 atoms): 651 to 715 s each on 4 vCPUs (Intel Xeon).", "r²SCAN+rVV10 relaxation in VASP, 6 runs (100 atoms): 389 to 1,992 s each on 16 vCPUs (AMD EPYC, Intel Xeon).", "r²SCAN response to a field in VASP, 4 runs (100 atoms): 1,094 to 2,635 s each on 16 vCPUs (AMD EPYC, Intel Xeon).", "r²SCAN+rVV10 force constants in VASP, 4 runs (100 atoms): 383 to 537 s each on 16 vCPUs (AMD EPYC, Intel Xeon).", "r²SCAN+rVV10 elastic constants in VASP, 6 runs (100 atoms): 752 to 1,426 s each on 16 vCPUs (AMD EPYC, Intel Xeon).", "HSE06 levels in VASP, 4 runs (100 atoms): 165 to 295 s each on 16 vCPUs (AMD EPYC, Intel Xeon).", "r²SCAN optical spectrum in VASP, 4 runs (100 atoms): 347 to 749 s each on 16 vCPUs (AMD EPYC, Intel Xeon)."]}